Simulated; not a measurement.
{"formula": "C9H6O3W", "space_group": "P2_1/m", "property": "electric field gradients and quadrupole couplings", "method": {"name": "r²SCAN+rVV10", "program": "dft", "known_error": "In our tests on 74 crystals, 83 quadrupole couplings of various elements lay typically 10% from the measured ones, and within 25% four times in five, though small ones can be far off."}, "notes": ["The gradients are for atoms at rest. Vzz is the tensor's principal value of largest size. A coupling is the size of eQVzz/h, for the isotope's tabulated quadrupole moment Q (Stone, IAEA, INDC(NDS)-0833, 2021). A site's number counts its element's sites in the structure's order.", "Spin–orbit coupling is left out, which can move the gradients at and beside W. In our tests it moved some heavy elements' by next to nothing, and Bi's in Bi₂Se₃ by over half.", "We haven't compared a gradient at W with measurement, so the known error doesn't cover it.", "Our tests had no ²H. Where water or a CH₃, NH₃ or NH₄ group turns, a measured coupling is an average, and can be far smaller.", "The remaining notes are on the crystal's structure and ground state.", "In a crystal of molecules, the gap in r²SCAN+rVV10 was typically 35 to 45% narrower than by G₀W₀ in our tests."], "structure": {"cell": {"a": 5.887, "b": 10.88, "c": 6.633, "beta": 99.57}, "sites": [["W", "2e", 0.1691, 0.25, 0.4793], ["H", "4f", 0.0957, 0.0203, 0.7468], ["H", "4f", 0.2659, 0.6355, 0.3818], ["H", "4f", 0.4564, 0.136, 0.8805], ["C", "2e", 0.9343, 0.25, 0.2345], ["C", "4f", 0.109, 0.6846, 0.3237], ["C", "4f", 0.0943, 0.1198, 0.7495], ["C", "4f", 0.2999, 0.1855, 0.824], ["C", "4f", 0.3408, 0.1286, 0.3491], ["O", "2e", 0.7833, 0.25, 0.0972], ["O", "4f", 0.4455, 0.0563, 0.2728]], "relaxed_in": "r²SCAN+rVV10", "starting_structure": "a measured one from the Crystallography Open Database"}, "values": {"sites": {"W": {"Vzz_1e21_V_per_m2": -3.7, "asymmetry": 0.74}, "H1": {"Vzz_1e21_V_per_m2": 2.83, "asymmetry": 0.05, "isotope": "2H", "quadrupole_coupling_size_MHz": 0.196, "highest_NQR_line_MHz": 0.149}, "H2": {"Vzz_1e21_V_per_m2": 2.85, "asymmetry": 0.05, "isotope": "2H", "quadrupole_coupling_size_MHz": 0.197, "highest_NQR_line_MHz": 0.151}, "H3": {"Vzz_1e21_V_per_m2": 2.86, "asymmetry": 0.05, "isotope": "2H", "quadrupole_coupling_size_MHz": 0.198, "highest_NQR_line_MHz": 0.151}, "C1": {"Vzz_1e21_V_per_m2": -5.87, "asymmetry": 0.05}, "C2": {"Vzz_1e21_V_per_m2": 3.14, "asymmetry": 0.21}, "C3": {"Vzz_1e21_V_per_m2": 3.14, "asymmetry": 0.16}, "C4": {"Vzz_1e21_V_per_m2": 3.34, "asymmetry": 0.27}, "C5": {"Vzz_1e21_V_per_m2": -5.86, "asymmetry": 0.02}, "O1": {"Vzz_1e21_V_per_m2": -0.8, "asymmetry": 0.75, "Vzz_axis": "along b", "isotope": "17O", "quadrupole_coupling_size_MHz": 0.496, "highest_NQR_line_MHz": 0.137}, "O2": {"Vzz_1e21_V_per_m2": 1.03, "asymmetry": 0.21, "Vzz_axis": "towards a neighbouring C", "isotope": "17O", "quadrupole_coupling_size_MHz": 0.635, "highest_NQR_line_MHz": 0.189}}}, "ground_state": {"method": "r²SCAN+rVV10", "program": "dft", "energy_above_hull_meV_per_atom": 350, "magnetic_order": "none"}, "notes_on_the_results": {"notes": ["By Löwdin's projections, O1's p orbital along the axis of Vzz holds 1.54 electrons, and the two across it 1.54 each on average; O2's p orbital along the axis of Vzz holds 1.56 electrons, and the two across it 1.54 each on average. These counts move charge from anions to cations, so they compare only between sites with like neighbours, and to about 0.03 electron. In our tests an imbalance of under 0.2 electron followed the gradient poorly.", "The remaining notes are on the crystal's structure and ground state.", "Its volume ends 6% smaller than in the measured structure from which it began. The calculation leaves out thermal and zero-point expansion."]}, "run_times": {"this_property": ["r²SCAN+rVV10 single point with electric field gradients (38 atoms, 108 k-points): 20 s on 16 vCPUs (Intel Xeon).", "r²SCAN+rVV10 single point (38 atoms, 108 k-points): 30 s on 16 vCPUs (Intel Xeon).", "Together these used 13 vCPU-minutes."]}}